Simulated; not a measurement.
{"formula": "Sr4BiO7", "space_group": "P2_1", "property": "band gap", "method": {"name": "HSE06, without phonons or spin–orbit coupling, but for the values that name the coupling", "program": "dft", "known_error": "We have no test on such magnets, and in our tests on 44 magnetic insulators of 3d metals HSE06 missed the measured gap by 0.7 eV on average."}, "notes": ["That is with the moments along c, and is only an estimate, since a magnet's band edges may be other states in the two methods.", "Coordinates of k are in the reciprocal axes of the conventional cell.", "The remaining notes are on the crystal's structure and ground state.", "r²SCAN can choose the wrong magnetic order, or give one to a crystal that really has none."], "caution": "The crystal's structure or ground state is in some doubt; see the notes after the results.", "structure": {"cell": {"a": 7.071, "b": 6.047, "c": 9.21, "beta": 99.97}, "sites": [["Sr", "2a", -0.0003, 0, 0.3805], ["Sr", "2a", 0.1154, 0.5428, 0.0794], ["Sr", "2a", 0.4023, 0.4968, 0.4404], ["Sr", "2a", 0.4898, 0.4914, 0.871], ["Bi", "2a", 0.2436, 0.003, 0.7525], ["O", "2a", 0.048, 0.4389, 0.3351], ["O", "2a", 0.166, 0.2999, 0.8628], ["O", "2a", 0.2151, 0.8383, 0.9449], ["O", "2a", 0.2645, 0.1896, 0.5664], ["O", "2a", 0.3187, 0.8845, 0.3212], ["O", "2a", 0.3231, 0.7135, 0.6492], ["O", "2a", 0.4617, 0.5513, 0.16]], "relaxed_in": "r²SCAN", "starting_structure": "a calculated one from the Alexandria database"}, "values": {"band_gap_eV": 2.4, "gap_type": "direct", "valence_top_at": "zone-boundary point k = (0.5, 0, −0.5)", "conduction_bottom_at": "zone-boundary point k = (0.5, 0, −0.5)", "least_direct_gap_eV": 2.4, "band_gap_with_spin_orbit_eV": 2.39, "sizes_of_the_largest_moments_within_atomic_spheres_μB": {"O": 0.85}}, "ground_state": {"method": "r²SCAN", "program": "dft", "energy_above_hull_meV_per_atom": 52, "band_gap_eV": 1.14, "band_gap_with_spin_orbit_eV": 1.13, "magnetic_order": "ferromagnetic", "kind_of_order_is_decided_in_this_method": false}, "notes_on_the_results": {"notes": ["Both edges belong to the minority spin.", "The gap with spin–orbit coupling is HSE06's, less the 0.01 eV that the coupling takes from the gap in r²SCAN on this structure.", "The remaining notes are on the crystal's structure and ground state.", "The magnetic order is undecided, since the lowest states are too close to rank with confidence."]}, "run_times": {"this_property": ["HSE06 single point with band energies (24 atoms, 18 k-points, bands at 3 k-points, spin-polarised): 1.7 min on 16 vCPUs (AMD EPYC)."]}}